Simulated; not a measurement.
{"formula": "Sr2CoF6", "space_group": "P2_1/c", "property": "effective masses", "method": {"name": "r²SCAN+U without spin–orbit coupling or phonons, as the bare bands' conductivity masses, averaged over each edge's carriers at 300 K", "program": "The DFT code and BoltzTraP2 26.3.1"}, "notes": ["A carrier's mass is the harmonic mean over directions.", "The distance to the next band is the least at one k-point, among the states within 0.1 eV of the edge.", "A density-of-states mass is that of one band with both spins which would hold as many carriers.", "The moments are held in their order, which a real crystal may have lost at 300 K. Another order, even of nearly the same energy, can halve or double a heavy mass.", "Values are capped at 50 mₑ. A heavier mass is only rough, and the interpolation's noise can make it far too light.", "These masses can depend strongly on the U, and with the same U two codes differed by a quarter in one of our tests. Real carriers in such a crystal may hop as small polarons, which are left out.", "Coordinates of k are in the reciprocal axes of the conventional cell.", "The remaining notes are on the crystal's structure and ground state.", "In our tests on five chlorides and bromides, the gap in r²SCAN with a U was up to 1.5 eV too narrow. We have tested no fluoride, whose gap may be several eV too narrow.", "r²SCAN+U can choose the wrong magnetic order, or give one to a crystal that really has none."], "caution": "Some of these results are doubtful; see the notes after them.", "structure": {"cell": {"a": 5.308, "b": 6.546, "c": 8.975, "beta": 121.91}, "sites": [["Sr", "4e", 0.2831, 0.1047, 0.7388], ["Co", "2a", 0, 0, 0], ["F", "4e", 0.1348, 0.0434, 0.251], ["F", "4e", 0.1964, 0.7148, 0.0627], ["F", "4e", 0.372, 0.1499, 0.0513]], "relaxed_in": "r²SCAN+U (U = 2.3 eV on Co)", "starting_structure": "a calculated one from the Alexandria database"}, "values": {"electron_mass_mₑ": "over 50", "electron_masses_by_direction_mₑ": {"at 2° from a": "over 50", "at 2° from the normal to the ab plane": "over 50", "along b": "over 50"}, "electron_density_of_states_mass_mₑ": 29, "effective_density_of_conduction_states_at_300_K_per_cm3": 3.8e+21, "conduction_bottom_at": "zone-boundary point k = (0.5, 0, 0)", "distance_to_the_next_conduction_band_of_its_spin_eV": 0.0, "distance_to_the_conduction_bottom_of_the_other_spin_eV": 1.24, "hole_mass_mₑ": "over 50", "hole_masses_by_direction_mₑ": {"along b": 34, "at 21° from [101]": "over 50", "at 12° from [10−1]": "over 50"}, "hole_density_of_states_mass_mₑ": 18, "effective_density_of_valence_states_at_300_K_per_cm3": 1.9e+21, "valence_top_at": "Γ", "distance_to_the_next_valence_band_of_its_spin_eV": 0.0, "distance_to_the_valence_top_of_the_other_spin_eV": 0.59}, "ground_state": {"method": "r²SCAN+U", "program": "dft", "energy_above_hull_meV_per_atom": 54, "magnetic_order": "ferromagnetic", "kind_of_order_is_decided_in_this_method": false}, "notes_on_the_results": {"notes": ["Electrons, whose edge lies at the zone-boundary point k = (0.5, 0, 0): 79 mₑ at 2° from a, 1000 at 2° from the normal to the ab plane and 1100 along b, with a harmonic mean of 210. Their density-of-states mass, that of one band with both spins which would hold as many carriers as all their valleys do, is 28.6 mₑ. At the edge's own wavevector, the next band of its spin lies 0.02 eV higher. Among the states within 0.1 eV of the edge, that vertical distance falls to zero. The other spin's edge lies about 1.24 eV higher.", "Holes, whose edge lies at Γ: 33.8 mₑ along b, 74 at 21° from [101] and 160 at 12° from [10−1], with a harmonic mean of 61. Their density-of-states mass, that of one band with both spins which would hold as many carriers as all their valleys do, is 18.0 mₑ. At the edge's own wavevector, the next band of its spin lies 0.06 eV lower. Among the states within 0.1 eV of the edge, that vertical distance falls to zero. The other spin's edge lies about 0.59 eV lower.", "The remaining notes are on the crystal's structure and ground state.", "The magnetic order is undecided, since the lowest states are too close to rank with confidence."], "on_the_method": {"known_error": "We have no test on magnets or on bands as narrow as its electrons' and holes', whose masses depend strongly on the functional and the U, and whose real carriers often hop as small polarons."}}, "run_times": {"this_property": ["r²SCAN+U single point with band energies, 4 runs (18 atoms, 144 k-points, spin-polarised): from 30 s (bands at 66 k-points) to 51 s (bands at 320 k-points) on 16 vCPUs (AMD EPYC), summing to 2.7 min.", "BoltzTraP2, band interpolation and Boltzmann transport (18 atoms, 6 bands, 66 irreducible k-points): 7 s on 4 vCPUs (AMD EPYC).", "Together these used 44 vCPU-minutes."]}}